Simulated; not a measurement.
{"property": "core-level binding energies and their shifts (XPS)", "molecule": "Si2Cl6", "molecule_name": "hexachlorodisilane", "structure_from": "One conformer of a single free molecule, which r²SCAN+rVV10 in our DFT code relaxed from the learned potential OrbMol's. Some such vapours are largely dimers, and some of these compounds may never have been made.", "definition": "A binding energy is the energy that takes one electron out of that atom's core shell, with the other electrons relaxed and the nuclei held, as in the main line of an X-ray photoelectron spectrum (XPS). It counts from the vacuum level. A shift is this line less the other, so that a positive one is a higher binding energy. Its initial-state part is the change in the depth of the shell's Kohn–Sham level without a hole, and its final-state part is the rest, which is negative where the hole is better screened. Satellites, multiplets and vibrations are left out.", "method": "Plane-wave PAW DFT in VASP 6.6.1, in r²SCAN, HSE06, RPBE and PBEsol, all on that one structure, with a cutoff of 450 eV, real-space projectors, Gaussian smearing of 0.05 eV and a cube 16 Å wide, with the Coulomb kernel cut off. The PAW files are Si_GW and Cl_GW. Each energy is the difference of two self-consistent total energies, with and without the hole (ΔSCF). The hole is spherical and has no spin, and the rest of the core is frozen. The runs have no spin. The electron leaves the molecule. With a hole the bands' fillings are held, with few or no empty bands, so VASP's warnings of too few bands and of their order are expected. The energy is minimised until a step gains under 3 meV, or for at most 40 steps (twice, if those still gain over 30), in PBEsol from the ground state's orbitals, and then in each other functional from the last one's. That aims at the state which grows out of the ground state, though where the hole pulls an empty level down, electrons can drift into it. Charges are Bader's, from critic2, and count the hole's own. They're only a rough guide to a shift, since a hole makes its atom's basin swell, and the border between two atoms of one element moves easily.", "scale": "The calculation gives only differences, so each functional is made to match one measured line of each element, which no shift depends on: Si 2p3/2 at 107.1 eV in SiH4 gas (our estimate from the 107.3 eV that Ozaki et al., 2016 give for Si 2p, which we take for the doublet's centre); Cl 2p3/2 at 207.39 eV in HCl gas (as given by Beach, 1985).", "known_errors": "Our lab check was on free molecules. r²SCAN missed 90 measured shifts between two gases or two atoms of one by 0.14 eV on average, or 7% of their mean size (HSE06 by 0.16 eV, RPBE by 0.21 eV and PBEsol by 0.17 eV), and by 0.8 at most, and had the right sign in 86 of the 86 of 0.2 eV or more. That met our own marks. On the molecules by which we chose the PAW files, r²SCAN's shifts differed on average from those of all-electron PySCF, whose whole core relaxes, by 0.18 eV for Si (7%; 6 molecules; 0.11 eV in the final-state part alone) and 0.09 eV for Cl (3%; 7 molecules; 0.03 eV in the final-state part alone). A line also depends on its structure: bonds 0.02 Å shorter moved one molecule's Hf 4f by 0.22 eV.", "second_code": "PySCF repeated the shifts on the same structures, also with a spherical hole that has no spin, but always in the line's own shell, and with the whole core relaxed. Its r²SCAN has all electrons, scalar relativity (X2C), and Dyall's triple-zeta basis, with its core functions on the hole's atom. That missed 84 of our check's measured shifts by 0.14 eV on average, or 7%, where VASP's r²SCAN missed them by 0.13.", "lines": [{"line": "Si 2p3/2", "atom": "Si1", "which_is": "Si bonded to 3 Cl and Si", "atoms_like_it_with_itself": 2, "bond_lengths_ang": {"Cl": [2.03, 2.03, 2.03], "Si": [2.33]}, "binding_energy_eV": {"r²SCAN": 109.18, "HSE06": 109.3, "RPBE": 108.95, "PBEsol": 109.05}, "shifts": [{"from": "free SiH4's Si bonded to 4 H", "eV": {"r²SCAN": 2.08, "HSE06": 2.2, "RPBE": 1.85, "PBEsol": 1.95}, "initial-state_part_in_r²SCAN_eV": 3.13, "final-state_part_in_r²SCAN_eV": -1.05}], "that_shift_in_PySCF": {"eV": {"r²SCAN": 1.94}}, "in_r²SCAN": {"bader_charge_without_and_with_the_hole_e": [2.23, 1.39]}}, {"line": "Cl 2p3/2", "atom": "Cl2", "which_is": "Cl bonded to Si", "atoms_like_it_with_itself": 6, "bond_lengths_ang": {"Si": [2.03]}, "binding_energy_eV": {"r²SCAN": 206.46, "HSE06": 206.46, "RPBE": 206.33, "PBEsol": 206.42}, "shifts": [{"from": "free HCl's Cl bonded to H", "eV": {"r²SCAN": -0.93, "HSE06": -0.93, "RPBE": -1.06, "PBEsol": -0.97}, "initial-state_part_in_r²SCAN_eV": 0.43, "final-state_part_in_r²SCAN_eV": -1.36}], "that_shift_in_PySCF": {"eV": {"r²SCAN": -0.89}}, "in_r²SCAN": {"bader_charge_without_and_with_the_hole_e": [-0.73, 0.03]}}], "agreement_of_the_functionals": {"shifts_whose_sign_they_agree_on": 2, "shifts_whose_sign_they_disagree_on": 0, "their_mean_span": "0.24 eV, or 16% of the shifts' mean size"}, "structure": {"about": "In Å. The atoms with lines are numbered.", "atoms": ["Si1 0.00 0.00 0.00", "Cl2 0.63 1.39 3.22", "Si 0.44 1.91 1.26", "Cl -0.22 0.52 -1.95", "Cl 1.55 -1.31 0.19", "Cl -1.71 -0.87 0.67", "Cl -1.10 3.22 1.04", "Cl 2.17 2.76 0.61"]}, "run_times": ["a molecule's ground state and core hole in PySCF, in r²SCAN, 2 runs (8 atoms): 85 to 100 s each on 16 vCPUs (AMD EPYC)."]}